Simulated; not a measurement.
{"series": "dissociative adsorption, as the site's atoms change (reaction: Si₂H₆(g) → Si₂H₅* + H*; crystal: Si; face: (001)-2×1 with rebonded SB steps; cover of the other sites: H; site: two neighbouring rebonded atoms at a step's foot)", "what_changes": "the site's atoms", "about": "These values are gathered from the members' own records, and the series may have further members that aren't given here. A pair of members is compared in the methods that have both. The methods disagree on it if two put it in opposite orders, each by more than any stated margin, and it's otherwise too close to tell if one is within that margin. Signs are counted likewise. A percentage is null where the mean size is within the margin. Agreement between methods doesn't show that they're right.", "quantities": [{"quantity": "the barrier from the lowest earlier minimum on the surface to the saddle, in eV", "methods_and_checks": ["Plane-wave PAW DFT on slabs in the DFT code, with no zero-point terms. A learned potential proposed the structures, r²SCAN+rVV10 converged them, and any other method is a single point on those. This sort of step missed our check against measurements. Against 3 measured activation energies of hydrides' and HCl's sticking on Si(001) and Ge(001), with zero-point terms added and the lowest of our mechanisms for each, r²SCAN+rVV10 was off by 0.33 eV on average (98% of their mean size), and too low in each. On the same structures the error was 0.26 eV (77%) in HSE06-D3(BJ), 0.21 eV (62%) in rev-vdW-DF2, 0.19 eV (57%) in RPBE. An apparent activation energy of sticking is only a rough measure of the saddle's energy from the gas. RPBE has no dispersion term, so can put a state that dispersion binds, as it does a large adsorbed molecule, far too high. The methods' agreement is therefore also counted without it."], "members": [{"member": "at two neighbouring rebonded atoms at a step's foot (bare Ge and bare Ge)", "r²SCAN+rVV10": 0.07, "HSE06-D3(BJ)": 0.09, "rev-vdW-DF2": 0.13, "RPBE": 0.18}, {"member": "at two neighbouring rebonded atoms at a step's foot (bare Si and bare Ge)", "r²SCAN+rVV10": 0.08, "HSE06-D3(BJ)": 0.14, "rev-vdW-DF2": 0.1, "RPBE": -0.04}, {"member": "at two neighbouring rebonded atoms at a step's foot (bare Si and bare Si)", "r²SCAN+rVV10": 0.08, "HSE06-D3(BJ)": 0.06, "rev-vdW-DF2": -0.06, "RPBE": 0.02}], "agreement": {"margin": 0.03, "all methods but RPBE": {"on_each_member's_sign": {"agree": 2, "disagree": 1}, "on_each_pair's_order": {"agree": 0, "disagree": 0, "too_close_to_tell": 3}}, "all methods": {"on_each_member's_sign": {"agree": 1, "disagree": 2}, "on_each_pair's_order": {"agree": 0, "disagree": 2, "too_close_to_tell": 1}}, "HSE06-D3(BJ) against r²SCAN+rVV10": {"on_each_member's_sign": {"agree": 3, "disagree": 0}, "on_each_pair's_order": {"agree": 0, "disagree": 0, "too_close_to_tell": 3}, "mean_difference": 0.02, "mean_absolute_difference_as_percent_of_the_mean_size": 43.5, "mean_absolute_difference_in_changes_between_members_as_percent_of_their_mean_size": null}, "rev-vdW-DF2 against r²SCAN+rVV10": {"on_each_member's_sign": {"agree": 2, "disagree": 1}, "on_each_pair's_order": {"agree": 0, "disagree": 0, "too_close_to_tell": 3}, "mean_difference": -0.02, "mean_absolute_difference_as_percent_of_the_mean_size": 95.7, "mean_absolute_difference_in_changes_between_members_as_percent_of_their_mean_size": null}, "RPBE against r²SCAN+rVV10": {"on_each_member's_sign": {"agree": 1, "disagree": 1, "too_close_to_tell": 1}, "on_each_pair's_order": {"agree": 0, "disagree": 0, "too_close_to_tell": 3}, "mean_difference": -0.0233, "mean_absolute_difference_as_percent_of_the_mean_size": 126.1, "mean_absolute_difference_in_changes_between_members_as_percent_of_their_mean_size": null}}}, {"quantity": "the largest rise on the whole way from the reactants to the products, any desorption included, in eV", "methods_and_checks": ["Plane-wave PAW DFT on slabs in the DFT code, with no zero-point terms. A learned potential proposed the structures, r²SCAN+rVV10 converged them, and any other method is a single point on those. This sort of step missed our check against measurements. Against 3 measured activation energies of hydrides' and HCl's sticking on Si(001) and Ge(001), with zero-point terms added and the lowest of our mechanisms for each, r²SCAN+rVV10 was off by 0.33 eV on average (98% of their mean size), and too low in each. On the same structures the error was 0.26 eV (77%) in HSE06-D3(BJ), 0.21 eV (62%) in rev-vdW-DF2, 0.19 eV (57%) in RPBE. An apparent activation energy of sticking is only a rough measure of the saddle's energy from the gas. RPBE has no dispersion term, so can put a state that dispersion binds, as it does a large adsorbed molecule, far too high. The methods' agreement is therefore also counted without it."], "members": [{"member": "at two neighbouring rebonded atoms at a step's foot (bare Ge and bare Ge)", "r²SCAN+rVV10": 0.07, "HSE06-D3(BJ)": 0.09, "rev-vdW-DF2": 0.13, "RPBE": 0.26}, {"member": "at two neighbouring rebonded atoms at a step's foot (bare Si and bare Ge)", "r²SCAN+rVV10": 0.08, "HSE06-D3(BJ)": 0.14, "rev-vdW-DF2": 0.1, "RPBE": 0.01}, {"member": "at two neighbouring rebonded atoms at a step's foot (bare Si and bare Si)", "r²SCAN+rVV10": 0.08, "HSE06-D3(BJ)": 0.06, "rev-vdW-DF2": 0.0, "RPBE": 0.25}], "agreement": {"margin": 0.03, "all methods but RPBE": {"on_each_member's_sign": {"agree": 2, "disagree": 0, "too_close_to_tell": 1}, "on_each_pair's_order": {"agree": 0, "disagree": 0, "too_close_to_tell": 3}}, "all methods": {"on_each_member's_sign": {"agree": 1, "disagree": 0, "too_close_to_tell": 2}, "on_each_pair's_order": {"agree": 0, "disagree": 2, "too_close_to_tell": 1}}, "HSE06-D3(BJ) against r²SCAN+rVV10": {"on_each_member's_sign": {"agree": 3, "disagree": 0}, "on_each_pair's_order": {"agree": 0, "disagree": 0, "too_close_to_tell": 3}, "mean_difference": 0.02, "mean_absolute_difference_as_percent_of_the_mean_size": 43.5, "mean_absolute_difference_in_changes_between_members_as_percent_of_their_mean_size": null}, "rev-vdW-DF2 against r²SCAN+rVV10": {"on_each_member's_sign": {"agree": 2, "disagree": 0, "too_close_to_tell": 1}, "on_each_pair's_order": {"agree": 0, "disagree": 0, "too_close_to_tell": 3}, "mean_difference": 0.0, "mean_absolute_difference_as_percent_of_the_mean_size": 69.6, "mean_absolute_difference_in_changes_between_members_as_percent_of_their_mean_size": null}, "RPBE against r²SCAN+rVV10": {"on_each_member's_sign": {"agree": 2, "disagree": 0, "too_close_to_tell": 1}, "on_each_pair's_order": {"agree": 0, "disagree": 0, "too_close_to_tell": 3}, "mean_difference": 0.0967, "mean_absolute_difference_as_percent_of_the_mean_size": 187.0, "mean_absolute_difference_in_changes_between_members_as_percent_of_their_mean_size": null}}}, {"quantity": "the saddle's energy from the gas, in eV", "methods_and_checks": ["Plane-wave PAW DFT on slabs in the DFT code, with no zero-point terms. A learned potential proposed the structures, r²SCAN+rVV10 converged them, and any other method is a single point on those. This sort of step missed our check against measurements. Against 3 measured activation energies of hydrides' and HCl's sticking on Si(001) and Ge(001), with zero-point terms added and the lowest of our mechanisms for each, r²SCAN+rVV10 was off by 0.33 eV on average (98% of their mean size), and too low in each. On the same structures the error was 0.26 eV (77%) in HSE06-D3(BJ), 0.21 eV (62%) in rev-vdW-DF2, 0.19 eV (57%) in RPBE. An apparent activation energy of sticking is only a rough measure of the saddle's energy from the gas. RPBE has no dispersion term, so can put a state that dispersion binds, as it does a large adsorbed molecule, far too high. The methods' agreement is therefore also counted without it."], "members": [{"member": "at two neighbouring rebonded atoms at a step's foot (bare Ge and bare Ge)", "r²SCAN+rVV10": -0.37, "HSE06-D3(BJ)": -0.55, "rev-vdW-DF2": -0.48, "RPBE": 0.26}, {"member": "at two neighbouring rebonded atoms at a step's foot (bare Si and bare Ge)", "r²SCAN+rVV10": -0.44, "HSE06-D3(BJ)": -0.59, "rev-vdW-DF2": -0.61, "RPBE": -0.03}, {"member": "at two neighbouring rebonded atoms at a step's foot (bare Si and bare Si)", "r²SCAN+rVV10": -0.32, "HSE06-D3(BJ)": -0.56, "rev-vdW-DF2": -0.52, "RPBE": 0.25}], "agreement": {"margin": 0.03, "all methods but RPBE": {"on_each_member's_sign": {"agree": 3, "disagree": 0}, "on_each_pair's_order": {"agree": 1, "disagree": 1, "too_close_to_tell": 1}}, "all methods": {"on_each_member's_sign": {"agree": 0, "disagree": 2, "too_close_to_tell": 1}, "on_each_pair's_order": {"agree": 1, "disagree": 1, "too_close_to_tell": 1}}, "HSE06-D3(BJ) against r²SCAN+rVV10": {"on_each_member's_sign": {"agree": 3, "disagree": 0}, "on_each_pair's_order": {"agree": 1, "disagree": 0, "too_close_to_tell": 2}, "mean_difference": -0.19, "mean_absolute_difference_as_percent_of_the_mean_size": 50.4, "mean_absolute_difference_in_changes_between_members_as_percent_of_their_mean_size": 75.0}, "rev-vdW-DF2 against r²SCAN+rVV10": {"on_each_member's_sign": {"agree": 3, "disagree": 0}, "on_each_pair's_order": {"agree": 2, "disagree": 1}, "mean_difference": -0.16, "mean_absolute_difference_as_percent_of_the_mean_size": 42.5, "mean_absolute_difference_in_changes_between_members_as_percent_of_their_mean_size": 75.0}, "RPBE against r²SCAN+rVV10": {"on_each_member's_sign": {"agree": 0, "disagree": 2, "too_close_to_tell": 1}, "on_each_pair's_order": {"agree": 2, "disagree": 0, "too_close_to_tell": 1}, "mean_difference": 0.537, "mean_absolute_difference_as_percent_of_the_mean_size": 142.5, "mean_absolute_difference_in_changes_between_members_as_percent_of_their_mean_size": 183.3}}}, {"quantity": "the adsorption energy, in eV", "methods_and_checks": ["Plane-wave PAW DFT on slabs in the DFT code, with no zero-point terms. A learned potential proposed the structures, r²SCAN+rVV10 converged them, and any other method is a single point on those. This sort of step missed our check against measurements. Against 3 measured activation energies of hydrides' and HCl's sticking on Si(001) and Ge(001), with zero-point terms added and the lowest of our mechanisms for each, r²SCAN+rVV10 was off by 0.33 eV on average (98% of their mean size), and too low in each. On the same structures the error was 0.26 eV (77%) in HSE06-D3(BJ), 0.21 eV (62%) in rev-vdW-DF2, 0.19 eV (57%) in RPBE. An apparent activation energy of sticking is only a rough measure of the saddle's energy from the gas. RPBE has no dispersion term, so can put a state that dispersion binds, as it does a large adsorbed molecule, far too high. The methods' agreement is therefore also counted without it."], "members": [{"member": "at two neighbouring rebonded atoms at a step's foot (bare Ge and bare Ge)", "r²SCAN+rVV10": -0.44, "HSE06-D3(BJ)": -0.64, "rev-vdW-DF2": -0.61, "RPBE": 0.08}, {"member": "at two neighbouring rebonded atoms at a step's foot (bare Si and bare Ge)", "r²SCAN+rVV10": -0.53, "HSE06-D3(BJ)": -0.73, "rev-vdW-DF2": -0.71, "RPBE": 0.01}, {"member": "at two neighbouring rebonded atoms at a step's foot (bare Si and bare Si)", "r²SCAN+rVV10": -0.4, "HSE06-D3(BJ)": -0.61, "rev-vdW-DF2": -0.46, "RPBE": 0.23}], "agreement": {"margin": 0.03, "all methods but RPBE": {"on_each_member's_sign": {"agree": 3, "disagree": 0}, "on_each_pair's_order": {"agree": 2, "disagree": 0, "too_close_to_tell": 1}}, "all methods": {"on_each_member's_sign": {"agree": 0, "disagree": 2, "too_close_to_tell": 1}, "on_each_pair's_order": {"agree": 2, "disagree": 0, "too_close_to_tell": 1}}, "HSE06-D3(BJ) against r²SCAN+rVV10": {"on_each_member's_sign": {"agree": 3, "disagree": 0}, "on_each_pair's_order": {"agree": 2, "disagree": 0, "too_close_to_tell": 1}, "mean_difference": -0.203, "mean_absolute_difference_as_percent_of_the_mean_size": 44.5, "mean_absolute_difference_in_changes_between_members_as_percent_of_their_mean_size": 7.7}, "rev-vdW-DF2 against r²SCAN+rVV10": {"on_each_member's_sign": {"agree": 3, "disagree": 0}, "on_each_pair's_order": {"agree": 3, "disagree": 0}, "mean_difference": -0.137, "mean_absolute_difference_as_percent_of_the_mean_size": 29.9, "mean_absolute_difference_in_changes_between_members_as_percent_of_their_mean_size": 92.3}, "RPBE against r²SCAN+rVV10": {"on_each_member's_sign": {"agree": 0, "disagree": 2, "too_close_to_tell": 1}, "on_each_pair's_order": {"agree": 3, "disagree": 0}, "mean_difference": 0.563, "mean_absolute_difference_as_percent_of_the_mean_size": 123.4, "mean_absolute_difference_in_changes_between_members_as_percent_of_their_mean_size": 84.6}}}, {"quantity": "the reaction energy, in eV", "methods_and_checks": ["Plane-wave PAW DFT on slabs in the DFT code, with no zero-point terms. A learned potential proposed the structures, r²SCAN+rVV10 converged them, and any other method is a single point on those. This sort of step missed our check against measurements. Against 3 measured activation energies of hydrides' and HCl's sticking on Si(001) and Ge(001), with zero-point terms added and the lowest of our mechanisms for each, r²SCAN+rVV10 was off by 0.33 eV on average (98% of their mean size), and too low in each. On the same structures the error was 0.26 eV (77%) in HSE06-D3(BJ), 0.21 eV (62%) in rev-vdW-DF2, 0.19 eV (57%) in RPBE. An apparent activation energy of sticking is only a rough measure of the saddle's energy from the gas. RPBE has no dispersion term, so can put a state that dispersion binds, as it does a large adsorbed molecule, far too high. The methods' agreement is therefore also counted without it."], "members": [{"member": "at two neighbouring rebonded atoms at a step's foot (bare Ge and bare Ge)", "r²SCAN+rVV10": -2.15, "HSE06-D3(BJ)": -2.35, "rev-vdW-DF2": -2.01, "RPBE": -1.4}, {"member": "at two neighbouring rebonded atoms at a step's foot (bare Si and bare Ge)", "r²SCAN+rVV10": -2.44, "HSE06-D3(BJ)": -2.64, "rev-vdW-DF2": -2.37, "RPBE": -1.71}, {"member": "at two neighbouring rebonded atoms at a step's foot (bare Si and bare Si)", "r²SCAN+rVV10": -2.65, "HSE06-D3(BJ)": -2.84, "rev-vdW-DF2": -2.64, "RPBE": -2.05}], "agreement": {"margin": 0.03, "all methods but RPBE": {"on_each_member's_sign": {"agree": 3, "disagree": 0}, "on_each_pair's_order": {"agree": 3, "disagree": 0}}, "all methods": {"on_each_member's_sign": {"agree": 3, "disagree": 0}, "on_each_pair's_order": {"agree": 3, "disagree": 0}}, "HSE06-D3(BJ) against r²SCAN+rVV10": {"on_each_member's_sign": {"agree": 3, "disagree": 0}, "on_each_pair's_order": {"agree": 3, "disagree": 0}, "mean_difference": -0.197, "mean_absolute_difference_as_percent_of_the_mean_size": 8.1, "mean_absolute_difference_in_changes_between_members_as_percent_of_their_mean_size": 2.0}, "rev-vdW-DF2 against r²SCAN+rVV10": {"on_each_member's_sign": {"agree": 3, "disagree": 0}, "on_each_pair's_order": {"agree": 3, "disagree": 0}, "mean_difference": 0.0733, "mean_absolute_difference_as_percent_of_the_mean_size": 3.0, "mean_absolute_difference_in_changes_between_members_as_percent_of_their_mean_size": 26.0}, "RPBE against r²SCAN+rVV10": {"on_each_member's_sign": {"agree": 3, "disagree": 0}, "on_each_pair's_order": {"agree": 3, "disagree": 0}, "mean_difference": 0.693, "mean_absolute_difference_as_percent_of_the_mean_size": 28.7, "mean_absolute_difference_in_changes_between_members_as_percent_of_their_mean_size": 30.0}}}]}